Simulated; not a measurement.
{"formula": "MnNiPdPt", "space_group": "Pmmm", "property": "relaxed structure and formation energy", "method": {"name": "r²SCAN", "program": "dft", "known_error": "On magnetic metals in our tests, it missed measured formation enthalpies by 0.08 eV per atom and volumes by 2% on average. Its competing phases and elements may have used any of our builds. Put on one zero, their energies agreed within 0.13 meV per atom in nine of ten, but about one magnetic run in fifty ended in another state."}, "notes": ["A learned potential took the relaxation's first steps, and DFT finished it. No distortion of lower symmetry was looked for, except any that an order of spins or orbitals brings, so the crystal may be unstable against one.", "The values with spin–orbit coupling rest on a further run, with no atom moved and the spins started along c. All the others leave it out.", "The hull is built from a list of measured and predicted phases of these elements, in the same method. Most of those were relaxed by a learned potential and then loosely by DFT, which in a few left the potential's cell as it was.", "In our tests the cohesive energies of 22 transition metals missed by 0.4 eV per atom on average, and a compound carries its elements' errors in proportion.", "The states at the Fermi level are averaged over about 0.1 eV.", "Our list of phases has no other structure of this formula, so none was compared.", "r²SCAN can give a metal moments that are too large, or that the real one lacks, and can choose the wrong order."], "values": {"formation_energy_eV_per_atom": -0.374, "energy_above_hull_meV_per_atom": 31, "cohesive_energy_eV_per_atom": 4.79, "band_gap_eV": 0.0, "states_at_fermi_level_per_eV_per_atom": 0.56, "unenhanced_sommerfeld_coefficient_mJ_per_K2_per_mol_of_atoms": 1.32, "density_g_per_cm3": 12.51, "volume_Å3_per_atom": 13.77, "magnetic_order": "ferromagnetic", "kind_of_order_is_decided_in_this_method": true, "net_moment_μB_per_formula_unit": 5.4, "formation_energy_with_spin_orbit_eV_per_atom": -0.365, "band_gap_with_spin_orbit_eV": 0.0, "states_at_fermi_level_with_spin_orbit_per_eV_per_atom": 0.6, "dimensions_of_bonding": 3, "is_polar": false, "nearest_neighbours_Å": {"Mn–Pd": 2.67, "Ni–Pt": 2.67}, "neighbours": {"Mn": "4 Pd at 2.67 Å, 4 Pt at 2.67 Å and 4 Ni at 2.74 Å [cuboctahedron]", "Ni": "4 Pt at 2.67 Å, 4 Pd at 2.67 Å and 4 Mn at 2.74 Å [cuboctahedron]", "Pd": "4 Mn at 2.67 Å, 4 Ni at 2.67 Å and 4 Pt at 2.74 Å [cuboctahedron]", "Pt": "4 Ni at 2.67 Å, 4 Mn at 2.67 Å and 4 Pd at 2.74 Å [cuboctahedron]"}, "shortest_distances_of_other_pairs_Å": {"Mn–Mn": 3.67, "Ni–Ni": 3.67, "Pd–Pd": 3.67, "Pt–Pt": 3.67}, "lowest_mixture_of_other_formulas": [{"formula": "MnPd3", "space_group": "I4/mmm", "share_of_atoms": 0.333, "formation_energy_eV_per_atom": -0.364, "structure_is_from": "the Materials Project"}, {"formula": "MnPt", "space_group": "P4/mmm", "share_of_atoms": 0.333, "formation_energy_eV_per_atom": -0.76, "structure_is_from": "the Materials Project"}, {"formula": "Ni3Pt", "space_group": "Pm-3m", "share_of_atoms": 0.333, "formation_energy_eV_per_atom": -0.09, "structure_is_from": "the Materials Project"}], "energy_above_that_mixture_meV_per_atom": 31}, "structure": {"cell": {"a": 3.669, "b": 3.879, "c": 3.871}, "sites": [["Mn", "1a", 0, 0, 0], ["Ni", "1g", 0, 0.5, 0.5], ["Pd", "1d", 0.5, 0, 0.5], ["Pt", "1f", 0.5, 0.5, 0]], "relaxed_in": "r²SCAN", "before_relaxation": {"source": "a calculated one from the Open Quantum Materials Database", "space_group": "Pmmm", "cell": {"a": 3.707, "b": 3.856, "c": 3.879}, "sites": [["Mn", "1a", 0, 0, 0], ["Ni", "1g", 0, 0.5, 0.5], ["Pd", "1d", 0.5, 0, 0.5], ["Pt", "1f", 0.5, 0.5, 0]]}}, "notes_on_the_results": {"notes": ["The formation energy is relative to antiferromagnetic δ-Mn (lower in r²SCAN than its usual form), ferromagnetic fcc Ni, fcc Pd (ferromagnetic in r²SCAN, unlike the real metal; the moments lower that metal by about 10 meV per Pd atom) and fcc Pt."]}, "run_times": {"relaxation_and_ground_state": ["The learned potential PET-OMat, first guess at the structure, which DFT may not use (4 atoms): 7 s on 4 vCPUs (Intel Xeon).", "r²SCAN single point, 15 runs (spin-polarised): from 7 s (4 atoms, 150 k-points) to 26 s (8 atoms, 432 k-points, light settings) on 4 vCPUs (AMD EPYC), summing to 4.2 min.", "r²SCAN single point, 2 runs (spin-polarised): 16 s (16 atoms, 216 k-points, light settings) and 17 s (8 atoms, 800 k-points) on 16 vCPUs (AMD EPYC).", "r²SCAN relaxation, 4 runs (spin-polarised): from 10 s (8 atoms, 7×7×7 k-mesh, 6 steps) to 24 s (4 atoms, 3,744 k-points, 5 steps) on 16 vCPUs (AMD EPYC), summing to 58 s.", "r²SCAN single point with band energies (4 atoms, 3,744 k-points, bands at 559 k-points, spin-polarised): 19 s on 16 vCPUs (AMD EPYC).", "r²SCAN single point with density of states (4 atoms, 2,662 k-points, spin-polarised): 15 s on 16 vCPUs (AMD EPYC).", "r²SCAN+SOC single point with density of states (4 atoms, 2,662 k-points): 33 s on 16 vCPUs (AMD EPYC).", "Together these used 59 vCPU-minutes."]}}